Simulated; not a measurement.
{"formula": "Y9C4OI8", "space_group": "Pmmn", "property": "Bader charges", "method": {"name": "r²SCAN+rVV10, with Bader's analysis of the density", "program": "our DFT code", "known_error": "In our tests on over 100 crystals, our DFT code's and VASP's mean charges of an element differed by 0.01 e in the median, and by about 0.3 e at most, in perchlorates, where our DFT code's match a calculation with all the electrons."}, "notes": ["Sites are numbered by element in the order of the structure's list, and are given only where an element's atoms differ by 0.05 e or more.", "A Bader charge is not an oxidation state: in a salt it's usually smaller, and in an alloy it also counts how the atoms share the space.", "Our own script averages the atoms' charges, and gives any maximum of the density on a bond between two like atoms of a non-metal or metalloid to those atoms.", "Electrons between the atoms, as in an electride, count as an atom's unless the density has a maximum there.", "The values leave out spin–orbit coupling."], "structure": {"origin_choice": 2, "cell": {"a": 3.842, "b": 28.995, "c": 10.821}, "sites": [["Y", "2a", 0.25, 0.25, 0.0429], ["Y", "4e", 0.25, 0.0291, 0.8938], ["Y", "4e", 0.25, 0.0794, 0.1792], ["Y", "4e", 0.25, 0.6364, 0.0348], ["Y", "4e", 0.25, 0.6851, 0.7575], ["C", "4e", 0.25, 0.1625, 0.1103], ["C", "4e", 0.25, 0.5554, 0.9636], ["O", "2b", 0.25, 0.75, 0.8562], ["I", "2a", 0.25, 0.25, 0.4204], ["I", "2b", 0.25, 0.75, 0.1782], ["I", "4e", 0.25, 0.1268, 0.7462], ["I", "4e", 0.25, 0.5109, 0.3265], ["I", "4e", 0.25, 0.6039, 0.5901]], "relaxed_in": "r²SCAN+rVV10", "starting_structure": "a measured one from the Crystallography Open Database"}, "values": {"mean_charges_e": {"Y": 1.84, "C": -2.34, "O": -1.45, "I": -0.72}, "charges_of_unlike_sites_e": {"Y1": 1.96, "Y2": 1.8, "Y3": 1.81, "Y4": 1.81, "Y5": 1.88}, "mean_basin_volumes_Å3": {"Y": 15.2, "C": 22.3, "O": 12.8, "I": 44.9}}, "ground_state": {"method": "r²SCAN+rVV10", "program": "our DFT code", "energy_above_hull_meV_per_atom": 0, "magnetic_order": "none"}, "notes_on_the_results": {"notes": ["The remaining notes are on the crystal's structure and ground state.", "The ground state's Fermi level lies about 0.3 eV above a gap of about 1.1 eV, with 2 electrons between them for every 44 atoms."]}, "run_times": {"this_property": ["Our DFT code, r²SCAN+rVV10 single point with Bader charges (44 atoms, 80 k-points): 1.9 min on 16 vCPUs (Intel Xeon)."]}}